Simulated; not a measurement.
{"formula": "Ba6Ge2N", "space_group": "P2_1/c", "property": "refractive index and optical absorption", "method": {"name": "r²SCAN by independent particles, moved to HSE06's gap, without excitons, local fields, phonons or spin–orbit coupling", "program": "dft", "known_error": "We have no test on magnets, and in our tests on 54 other crystals with direct gaps over 1.2 eV, it missed the refractive index measured below the gap by 3% on average."}, "notes": ["In a magnet one shift for all transitions is crude, and those within an ion's own shell, which colour many such crystals, are missing.", "The onsets share the error of HSE06's gap. We have no test on such magnets, and in our tests on 44 magnetic insulators of 3d metals HSE06 missed the measured gap by 0.7 eV on average.", "The remaining notes are on the crystal's structure and ground state.", "r²SCAN can choose the wrong magnetic order, or give one to a crystal that really has none."], "values": {"refractive_index_at_long_wavelengths": 3.71, "electronic_permittivity": 13.8, "refractive_index_at_589_nm": 3.13, "refractive_index_at_589_nm_by_polarisation": {"along b": 3.12, "at 6° from a": 2.95, "nearly perpendicular to the ab plane": 3.32}, "birefringence_at_long_wavelengths": 0.239, "birefringence_at_589_nm": 0.365, "abbe_number": null, "onset_of_direct_absorption_at_1_per_μm_eV": 0.95, "onset_above_band_gap_eV": 0.1, "onset_of_direct_absorption_at_10_per_μm_eV": 1.24, "direct_absorption_at_589_nm_per_μm": 58, "efficiency_of_an_ideal_solar_cell_0.5_μm_thick_by_direct_absorption_percent": 26.2}, "structure": {"cell": {"a": 7.669, "b": 8.044, "c": 13.432, "beta": 124.77}, "sites": [["Ba", "4e", 0.1335, 0.2107, 0.451], ["Ba", "4e", 0.2355, 0.6828, 0.4485], ["Ba", "4e", 0.3304, 0.0269, 0.2363], ["Ge", "4e", 0.2282, 0.0635, 0.748], ["N", "2a", 0, 0, 0]], "relaxed_in": "r²SCAN", "starting_structure": "a calculated one from the Alexandria database"}, "ground_state": {"method": "r²SCAN", "program": "dft", "energy_above_hull_meV_per_atom": 0, "magnetic_order": "antiferromagnetic"}, "notes_on_the_results": {"notes": ["Every transition is moved up by 0.16 eV, which makes the least direct gap 0.91 eV, as in HSE06. The band gap in HSE06 is 0.85 eV, and without phonons nothing is absorbed between the two.", "The transition across r²SCAN's least direct gap is weak: its Kane energy 2|p|²/m is 0.19 eV, as a mean over polarisations. That is summed over the 2 transitions within about 0.03 eV of the lowest. The first transition at that point whose mean Kane energy is 1 eV or more lies 0.62 eV higher.", "The polarisations' onsets lie close together: their spread, from where one reaches 1 per μm to where all do, is 0.07 eV.", "Up to 8 eV, the mean ε₂, smoothed by 0.1 eV, has a peak of 20 at 1.8 eV.", "Light of 589 nm lies above the direct gap, so the index there is the real part of a complex one, which we haven't tested and which can change fast with the wavelength. The mean index doesn't rise from 656 nm to 486, where it is 3.84 and 2.43, so it has no Abbe number.", "The mean indices, the absorption, its onsets and the efficiency are from n and k averaged over the three principal polarisations, whose permittivities are the eigenvalues of the complex tensor. The electronic permittivity is the mean of those eigenvalues in the static limit, and so needn't be the mean index squared. At 589 nm the three polarisations have indices of 2.96, 3.12 and 3.31, and coefficients 4πk/λ of 57, 61 and 57 per μm. Where the polarisations differ much, a real film or powder can be far from their mean, depending on its grains' size and orientation.", "Sunlight (AM1.5G) offers 52.3 mA/cm² above the band gap of 0.85 eV, of which a film 500 nm thick on a mirror, with no reflection at its front, absorbs 50.7 by direct transitions. With only the radiative loss of a perfect absorber with that gap, a film's efficiency would be 26.2%.", "The remaining notes are on the crystal's structure and ground state.", "Each spin is spread over several atoms or lies between them. The spin density's absolute value adds up to 0.97 μB per formula unit, and the moments within atomic spheres, without their signs, to 0.15. The state that counts as parallel spins has a net moment of 1.00 μB per formula unit."]}, "run_times": {"this_property": ["HSE06 single point with band energies (36 atoms, 4 k-points, bands at 9 k-points, spin-polarised): 6.5 min on 32 vCPUs (Intel Xeon).", "r²SCAN single point with independent-particle optics (36 atoms, 30 k-points, 348 empty bands, k·p interpolation between the k-points, spin-polarised): 87 min on 32 vCPUs (Intel Xeon).", "r²SCAN single point with independent-particle optics (36 atoms, 30 k-points, 1 k-point for the optics, 181 empty bands, spin-polarised): 5.9 min on 16 vCPUs (Intel Xeon).", "Together these used 51 vCPU-hours."]}}